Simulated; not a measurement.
{"formula": "DyAgSe2", "space_group": "I4_1md", "property": "orbital make-up of the electronic states", "method": {"name": "r²SCAN, with Löwdin's projections of the states", "program": "our DFT code", "known_error": "In our tests on 61 crystals, our DFT code and VASP agreed within 0.05 eV on a centre and 1 point on a share nine times in ten, but another choice of orbitals often changes a share by 10 to 60% of itself, and typically moves a centre by 0.1 eV, or by 0.3 for an early metal's d and 0.7 for a metal's p."}, "notes": ["Our DFT code projects the states on free atoms' orbitals, made orthogonal by Löwdin's method, and our own script averages over energy, so counts and shares are approximate.", "A shell's centre is the mean energy of the middle 80% of its filled states, over all its element's atoms, and its marks are the means around their 10% and 90% points. Its count includes its share of the bonds, so a formally empty shell has one too.", "Energies are from the valence-band top, and states are counted down to −12 eV, or −17 for Dy 5d and Se 4p. A shell may have gaps between its marks, so its centre is a mean and needn't be a level. Weight in a distant band can pull a mark far out, and the centre too.", "The shares of the highest filled and the lowest empty state are means over any states that are degenerate with them. Those within 0.3 eV can differ, since a flatter band nearby can outweigh that state.", "The d shell of Dy is wide enough to take in part of the neighbours' states, so its weight in the filled states can be too high.", "These states are calculated without spin–orbit coupling, which would split Se 4p.", "The remaining notes are on the crystal's structure and ground state.", "A real form can lie above another if it is made at high pressure or temperature. DFT can also misrank two forms, as r²SCAN puts rutile above anatase, and hcp Co above bcc.", "Dy is calculated as trivalent, with its 4f electrons held in the core, so their moment and levels are left out. Its PAW file is pslibrary's, regenerated with an added f projector that was set by agreement with VASP.", "r²SCAN puts Cu's and Ag's filled d levels too high, so such a compound's gap is typically 0.6 to 1.1 eV too narrow, and can close."], "caution": "Some of these results are doubtful; see the notes after them.", "structure": {"cell": {"a": 5.655, "c": 12.314}, "sites": [["Ag", "4a", 0, 0, 0], ["Dy", "4a", 0, 0, 0.4644], ["Se", "4a", 0, 0, 0.2303], ["Se", "4a", 0, 0, 0.6951]], "relaxed_in": "r²SCAN", "starting_structure": "a calculated one from the Materials Project"}, "values": {"filled_shells": {"Ag 4d": {"electrons_per_atom": 9.9, "centre_eV": -3.79, "lower_mark_eV": -4.7, "upper_mark_eV": -2.3}, "Dy 5d": {"electrons_per_atom": 1.8, "centre_eV": null, "lower_mark_eV": null, "upper_mark_eV": -2.1}, "Se 4p": {"electrons_per_atom": 4.8, "centre_eV": -3.2, "lower_mark_eV": -4.9, "upper_mark_eV": -1.3}}, "shares_within_0.3_eV_of_the_valence_band_top_percent": {"Se 4p": 70, "Ag 4d": 24, "Dy 5d": 4, "the rest": 2}, "shares_within_0.3_eV_of_the_conduction_band_bottom_percent": {"Dy 5d": 10, "Se 4p": 5, "the rest": 84}, "shares_of_the_highest_filled_state_percent": {"Se 4p": 73, "Ag 4d": 23, "Dy 5d": 2, "the rest": 1}, "shares_of_the_lowest_empty_state_percent": {"Dy 5d": 8, "Se 4p": 1, "the rest": 91}}, "ground_state": {"method": "r²SCAN", "program": "our DFT code", "energy_above_hull_meV_per_atom": 37, "magnetic_order_without_4f_moments": "none"}, "notes_on_the_results": {"notes": ["Part of Dy 5d lies far down, among the s bands, which pull its lower mark down to −12.3 eV, and can pull its centre too, which comes out at −4.34 eV, so neither is given as a value.", "The rest of the states lies in shells that aren't named, such as most elements' outer s, or in no orbital, as between the atoms. At the conduction-band bottom it is so large that the named shells are a poor description. Most metals' empty p shells aren't projected on, so their neighbours' counts and shares take in part of that weight.", "The remaining notes are on the crystal's structure and ground state.", "The crystal lies 37 meV per atom above another structure of this formula, one built by analogy with a form of DyAgTe₂, in space group P-42_1m."]}, "run_times": {"this_property": ["Our DFT code, r²SCAN single point with density of states (8 atoms, 5×5×5 k-mesh, 11×11×11 k-mesh for the density of states): 21 s on 16 vCPUs (AMD EPYC)."]}}